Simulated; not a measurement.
{"step": "BCl3* → BCl2* + Cl*", "face": "Mo(321)", "about": "Part of a network of reactions for the thermal atomic layer deposition of Mo on itself. The slab was cut from the crystal at rev-vdW-DF2's lattice (a = 3.149 Å), and is 8.2 Å thick, with its lowest 45% of atoms held. It has narrow (110) terraces, between close-packed steps. In rev-vdW-DF2's tests of this slab with Cl, CO and an adatom, a finer k-mesh than the energies' moved an energy of adsorption by up to 0.02 eV (0.9%), a wider cell (where the site was the same) by 0.010 eV (0.5%), and more held layers by 0.007 eV (0.4%), where the percentages are of those energies' mean size.", "method": "Plane-wave PAW DFT in our DFT code. rev-vdW-DF2 made the structures and vibrations, from starts that learned potentials proposed, and r²SCAN+rVV10, optB88-vdW and RPBE are single points on those structures. optB88-vdW is close kin to rev-vdW-DF2, so their agreement shows little, and RPBE has no dispersion, so it binds large fragments too weakly. A star marks what is adsorbed. Each fragment is alone in its cell on a clean face, where a film that grows is crowded and rough. Energies are electronic, with no zero-point energy unless they say so. The slab is Mo66, with its lowest 30 atoms held, in a cell of 1.11 nm² by 25 Å, with a dipole correction. Its k-mesh is 2×2 shifted for structures and 3×3 for energies, which are extrapolated from a Gaussian smearing of 0.2 eV. Each energy had a search for lower electronic states. rev-vdW-DF2's also tested for a magnet, and the other methods have spin only where it found one. Wavenumbers are with the slab held still, so by the reduced mass the stretch of a bond to one of its atoms is too low, by up to about half where that atom is much the lighter. Reactants and products are each at their lowest found, and apart, from runs that aren't among those timed here. Free molecules and solids were relaxed in rev-vdW-DF2 too, in cells and meshes of their own, and each method has one cutoff for them and the slab. Atoms count as bonded within 1.22 times the sum of their covalent radii plus 0.1 Å, and hollows of different stacking aren't told apart.", "search": "The learned potential PET-MAD began 18 scans and 40 guesses with the bonds half made, and refined the lowest, which it also tried at 24 other places. Another learned potential climbed from 32 copies of the lowest tops. DFT tried 3 of the lowest paths, and a lower one may exist. Moves between sites and conformers are taken to be faster than the step. One calculator jumped between all these structures, which is the likely cause of any warning on its trajectory's energy.", "known_errors": ["Against 15 barriers of small molecules on Ru, Rh, Ir and NiAl, derived from measurements (three are those of functionals that match molecular beams, one of them RPBE), the mean absolute error was 0.41 eV (46% of the mean size) in rev-vdW-DF2, 0.50 (55%) in r²SCAN+rVV10, 0.35 (39%) in optB88-vdW and 0.16 (18%) in RPBE. On average rev-vdW-DF2 put the 7 from the gas 0.56 eV (77%) too low, the 5 splittings on the surface 0.29 eV (31%) too low and the 3 recombinations 0.28 eV (22%) too high. In rev-vdW-DF2, 29 differences between them of over 0.2 eV (0.87 on average) were 58% off, and 86% had the right sign. So rev-vdW-DF2 missed our pass mark (0.2 eV and 25%, with differences under 50% off and 85% right in sign). RPBE met it. Trends between faces are barely tested. No measured case had a halogen, a precursor or a large ligand, or was on Mo or a silicide.", "A random 162 steps were searched again on PET-MAD alone, about three times as hard and from another seed. In rev-vdW-DF2 its top was over 0.1 eV lower (about 14% of a typical barrier) in 24, and that much higher in 11. Only 10 of the lower ones were converged saddles that lead to the products, and those were at most 0.5 eV lower.", "As a test of the program alone, VASP made r²SCAN+rVV10 single points on the same structures for 1099 steps of smaller fragments without spin. Its barriers differed from our DFT code's by a mean 0.004 eV (0.6% of their mean size), and by at most 0.03."], "outcome": "The top is a saddle that was converged on DFT's forces, with a negative curvature along its mode. DFT relaxations from its two sides gave the structures before and after it. Those could stop at 0.05 eV/Å, so either may be a shelf and no true minimum.", "top_above_the_reactants_eV": {"rev-vdW-DF2": 0.03, "r²SCAN+rVV10": 0.02, "optB88-vdW": 0.03, "RPBE": 0.04, "range": "0.02 eV, of values near zero (0.01 eV without RPBE)"}, "top_above_the_free_molecule_eV": {"rev-vdW-DF2": -2.33, "r²SCAN+rVV10": -2.64, "optB88-vdW": -2.3, "RPBE": -1.26, "range": "1.38 eV, 65% of their mean size (0.34 eV without RPBE)", "signs": "agree"}, "rates": {"about": "By transition-state theory, at kT/h over the highest in free energy of the top and the two sides, with no tunnelling, diffusion or count of equivalent paths. Where two fragments meet, a constant is per site, and is to be multiplied by both coverages. The adsorbate's atoms vibrate harmonically on a rigid slab, with imaginary modes and those under 50 cm⁻¹ raised to that, which understates the entropy of what is loosely bound.", "°C": [200, 300, 400], "forward": {"rev-vdW-DF2_zero_point_change_to_the_top_eV": -0.02, "rev-vdW-DF2_prefactor_over_the_top_at_300_°C_per_s": "4.3e+12", "log10_rate_constant_per_s": {"rev-vdW-DF2": [12.5, 12.5, 12.5], "r²SCAN+rVV10": [12.5, 12.6, 12.6], "optB88-vdW": [12.5, 12.5, 12.6], "RPBE": [12.3, 12.4, 12.5], "range": [0.2, 0.2, 0.1], "range_without_RPBE": [0.0, 0.1, 0.1]}}, "from_the_gas": {"about": "Of an ideal gas that is trapped at every collision, and then either leaves or takes this step, on 15 sites a nm².", "collisions_per_site_and_s_at_10_Pa": [7500.0, 6800.0, 6300.0], "log10_chance_per_collision": {"rev-vdW-DF2": [0.0, 0.0, 0.0], "r²SCAN+rVV10": [0.0, 0.0, 0.0], "optB88-vdW": [0.0, 0.0, 0.0], "RPBE": [0.0, 0.0, 0.0], "range": [0.0, 0.0, 0.0], "range_without_RPBE": [0.0, 0.0, 0.0]}}}, "in_rev-vdW-DF2": {"apart": {"BCl3*": "Cl to 1 Mo (×3); B to 3 Mo", "Cl*": "Cl to 2 Mo"}, "along_the_path": {"before": {"eV_against_the_top_on_the_structures_mesh": -0.03, "parting_Cl1–B2_Å": 1.93, "bonded": "Cl to 1 Mo (×3); B to 3 Mo"}, "top": {"eV_against_the_top_on_the_structures_mesh": 0.0, "parting_Cl1–B2_Å": 2.1, "bonded": "Cl to 1 Mo (×3); B to 3 Mo"}, "after": {"eV_against_the_top_on_the_structures_mesh": -0.92, "parting_Cl1–B2_Å": 3.7, "bonded": "Cl to 2 Mo; B to 4 Mo; Cl to 1 Mo (×2)"}}, "at_the_top": {"bonds_to_the_slab_Å": {"Cl1–Mo(s)": [2.5], "B2–Mo(s)": [2.26, 2.58, 2.69], "Cl3–Mo(s)": [2.58], "Cl4–Mo(s)": [2.65]}, "own_bonds_Å": {"Cl1–B2": 2.1, "B2–Cl3": 1.87, "B2–Cl4": 1.85}, "bader_charge_e": -0.94, "bader_charges_e": {"Cl1": -0.54, "B2": 0.91, "Cl3": -0.64, "Cl4": -0.66}, "work_function_eV": {"clean": 4.45, "with_it": 4.48}, "d_band_centre_of_the_bonded_atoms_when_clean_eV": -0.17, "largest_move_of_a_slab_atom_Å": 0.12, "wavenumbers_cm-1": "137i 55 61 90 152 172 180 205 260 322 597 635", "structure_Å": "Cl1 0.00 0.00 2.38; B2 0.67 -1.85 1.67; Cl3 2.21 -2.28 2.64; Cl4 -0.69 -3.07 1.95; Mo(s) 0.66 -0.34 -0.02; Mo(s) -0.36 -2.74 -0.65; Mo(s) 2.68 -2.26 0.10"}}, "notes": ["BCl2* has no energy, as it relaxed to BCl* + Cl*.", "No barrier was sought between the gas and its adsorbed state."], "run_times": ["a search for a fragment's poses with the learned potential PET-MAD (70 atoms): 404 s on 16 vCPUs (AMD EPYC).", "a search for a step's saddles with the learned potential PET-MAD (70 atoms): 613 s on 16 vCPUs (Intel Xeon).", "rev-vdW-DF2 search for a saddle and its ends in our DFT code, with the learned potential PET-MAD choosing the steps, 2 runs (70 atoms): 357 to 737 s each on 16 vCPUs (AMD EPYC).", "rev-vdW-DF2 relaxation of a slab in our DFT code (66 atoms): 29 s on 16 vCPUs (AMD EPYC).", "rev-vdW-DF2 single point on a slab in our DFT code, with a search for lower electronic states, 3 runs (66 to 70 atoms): 16 to 504 s each on 16 vCPUs (AMD EPYC, Intel Xeon).", "r²SCAN+rVV10 single point on a slab in our DFT code, with a search for lower electronic states, 2 runs (66 to 70 atoms): 117 to 352 s each on 16 vCPUs (AMD EPYC, Intel Xeon).", "optB88-vdW single point on a slab in our DFT code, with a search for lower electronic states, 2 runs (66 to 70 atoms): 36 to 103 s each on 16 vCPUs (AMD EPYC, Intel Xeon).", "RPBE single point on a slab in our DFT code, with a search for lower electronic states, 2 runs (66 to 70 atoms): 34 to 129 s each on 16 vCPUs (AMD EPYC, Intel Xeon).", "searches for saddles and their ends with a learned potential, and not DFT (70 atoms): 20 s on one shared H100.", "rev-vdW-DF2 force constants of an adsorbate by finite differences in our DFT code (70 atoms): 533 s on 16 vCPUs (Intel Xeon)."]}